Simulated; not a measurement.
{"formula": "(NH4)2MoO4", "space_group": "C2/m", "property": "effective masses", "method": {"name": "r²SCAN+rVV10 without spin–orbit coupling or phonons, as the bare bands' conductivity masses, averaged over each edge's carriers at 300 K", "program": "The DFT code and BoltzTraP2 26.3.1"}, "notes": ["A carrier's mass is the harmonic mean over directions.", "The distance to the next band is the least at one k-point, among the states within 0.1 eV of the edge.", "A density-of-states mass gives the effective density of states at 300 K, and can lie under the conductivity mass where a band isn't parabolic.", "Coordinates of k are in the reciprocal axes of the conventional cell.", "The remaining notes are on the crystal's structure and ground state.", "In a crystal of molecules, the gap in r²SCAN+rVV10 was typically 35 to 45% narrower than by G₀W₀ in our tests."], "structure": {"cell": {"a": 12.609, "b": 6.515, "c": 7.641, "beta": 117.53}, "sites": [["N", "4i", 0.0214, 0, 0.2684], ["N", "4i", 0.3323, 0, 0.7616], ["H", "4i", 0.0787, 0, 0.2056], ["H", "4i", 0.0652, 0, 0.8452], ["H", "4i", 0.3599, 0, 0.9126], ["H", "4i", 0.4087, 0, 0.7441], ["H", "8j", 0.0401, 0.1273, 0.3586], ["H", "8j", 0.2211, 0.3743, 0.3049], ["Mo", "4i", 0.3337, 0, 0.2775], ["O", "4i", 0.1821, 0, 0.0947], ["O", "4i", 0.4302, 0, 0.1677], ["O", "8j", 0.1419, 0.2791, 0.5746]], "relaxed_in": "r²SCAN+rVV10", "starting_structure": "a calculated one from the Materials Project"}, "values": {"electron_mass_mₑ": 4.3, "electron_masses_by_direction_mₑ": {"along b": 3.5, "at 7° from a": 3.6, "at 7° from the normal to the ab plane": 7.8}, "electron_density_of_states_mass_mₑ": 4.0, "effective_density_of_conduction_states_at_300_K_per_cm3": 2e+20, "conduction_bottom_at": "Γ", "distance_to_the_next_conduction_band_eV": 0.02, "hole_mass_mₑ": 7.8, "hole_masses_by_direction_mₑ": {"at 6° from a": 5.2, "along b": 6.6, "at 6° from the normal to the ab plane": 24}, "hole_density_of_states_mass_mₑ": 6.6, "effective_density_of_valence_states_at_300_K_per_cm3": 4.3e+20, "valence_top_at": "zone-boundary point k = (1, 0, −0.5)", "distance_to_the_next_valence_band_eV": 0.07}, "ground_state": {"method": "r²SCAN+rVV10", "program": "dft", "energy_above_hull_meV_per_atom": 0, "magnetic_order": "none"}, "notes_on_the_results": {"on_the_method": {"known_error": "We have no test on crystals of molecules or on bands as narrow as its electrons' and holes', whose masses depend strongly on the functional, and whose real carriers often hop as small polarons."}}, "run_times": {"this_property": ["r²SCAN+rVV10 single point with band energies, 4 runs (30 atoms, 36 k-points): from 7 s (bands at 59 k-points) to 23 s (bands at 320 k-points) on 16 vCPUs, summing to 62 s.", "BoltzTraP2, band interpolation and Boltzmann transport (30 atoms, 11 bands, 310 irreducible k-points): 7 s on 4 vCPUs (AMD EPYC).", "Together these used 17 vCPU-minutes."]}}